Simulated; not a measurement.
{"formula": "BaEuMgTe3", "space_group": "Cmcm", "property": "orbital make-up of the electronic states", "method": {"name": "r²SCAN+rVV10, with Löwdin's projections of the states", "program": "our DFT code", "known_error": "In our tests on 61 crystals, our DFT code and VASP agreed within 0.05 eV on a centre and 1 point on a share nine times in ten, but another choice of orbitals often changes a share by 10 to 60% of itself, and typically moves a centre by 0.1 eV, or by 0.3 for an early metal's d and 0.7 for a metal's p."}, "notes": ["Our DFT code projects the states on free atoms' orbitals, made orthogonal by Löwdin's method, and our own script averages over energy, so counts and shares are approximate.", "A shell's centre is the mean energy of the middle 80% of its filled states, over all its element's atoms, and its marks are the means around their 10% and 90% points. Its count includes its share of the bonds, so a formally empty shell has one too.", "Energies are from the Fermi level, and states are counted down to −12 eV, or −17 for Ba 5p, Eu 5d, Te 5s and Te 5p. A shell may have gaps between its marks, so its centre is a mean and needn't be a level. Weight in a distant band can pull a mark far out, and the centre too.", "Densities of states are of both spins, and are converged to about 5%, except beside narrow peaks and in dips. Those at the Fermi level are averaged over about 0.1 eV, so beside a steep edge they take in its tail.", "Most metals' empty p shells aren't projected on, so their neighbours' counts and shares take in part of that weight.", "The empty d shell of Ba is projected on for the shares, and not for the counts.", "The d shells of Ba and Eu are wide enough to take in part of the neighbours' states, so their weight in the filled states and at the Fermi level can be too high.", "These states are calculated without spin–orbit coupling, which would split Ba 5p, Eu 4f and Te 5p.", "The remaining notes are on the crystal's structure and ground state.", "r²SCAN can make the volume of a compound of divalent Eu 5% too small."], "caution": "Some of these results are doubtful; see the notes after them.", "values": {"filled_shells": {"Ba 5p": {"electrons_per_atom": 6.0, "centre_eV": -14.72, "lower_mark_eV": -14.8, "upper_mark_eV": -14.4}, "Eu 5d": {"electrons_per_atom": 1.5, "centre_eV": null, "lower_mark_eV": null, "upper_mark_eV": -2.5}, "Eu 4f": {"electrons_per_atom": 7.0, "centre_eV": -0.15, "lower_mark_eV": -0.2, "upper_mark_eV": -0.1}, "Te 5s": {"electrons_per_atom": 1.8, "centre_eV": -11.63, "lower_mark_eV": -12.2, "upper_mark_eV": -10.8}, "Te 5p": {"electrons_per_atom": 5.0, "centre_eV": -3.2, "lower_mark_eV": -4.6, "upper_mark_eV": -2.3}}, "states_at_the_fermi_level_per_eV_per_atom": 0.05, "mean_states_per_eV_per_atom_in_ranges_from_the_fermi_level": {"−1.5 to 0 eV": 0.78, "−0.3 to 0 eV": 3.89, "0 to 0.3 eV": 0.013, "0 to 1.5 eV": 0.25}, "shares_at_the_fermi_level_percent": {"Eu 4f": 97, "Te 5p": 2, "Ba 5d": 1}, "states_at_the_fermi_level_per_eV_per_atom_of_its_element": {"Ba 5d": 0.002, "Eu 5d": 0.001, "Eu 4f": 0.29, "Te 5s": 0.0, "Te 5p": 0.002}}, "structure": {"cell": {"a": 4.635, "b": 15.219, "c": 12.042}, "sites": [["Ba", "4c", 0, 0.2474, 0.25], ["Eu", "4a", 0, 0, 0], ["Mg", "4c", 0, 0.53, 0.25], ["Te", "4c", 0, 0.9216, 0.25], ["Te", "8f", 0, 0.3585, 0.5691]], "relaxed_in": "r²SCAN+rVV10", "starting_structure": "a calculated one from the Open Quantum Materials Database"}, "ground_state": {"method": "r²SCAN+rVV10", "program": "our DFT code", "energy_above_hull_meV_per_atom": 37, "magnetic_order": "ferromagnetic", "kind_of_order_is_decided_in_this_method": false}, "notes_on_the_results": {"notes": ["Part of Eu 5d lies far down, among the s bands, which pull its lower mark down to −11.6 eV, and can pull its centre too, which comes out at −4.60 eV, so neither is given as a value.", "Averaged over about 0.1 eV, the curve that gives the ranges' means has 1.191 at its own Fermi level, so the figures at the Fermi level depend much on how the states are smeared and sampled.", "Within 1.5 eV of the Fermi level the density of states, per eV and atom and averaged over about 0.1 eV, is highest (5.76) at −0.15 eV. It stays above half of that from −0.23 to −0.08 eV. Unaveraged, it is under 0.002, as in a gap or a very light band, from about −1.77 to −0.27 eV.", "The remaining notes are on the crystal's structure and ground state.", "The magnetic order is undecided, since the lowest states are too close to rank with confidence.", "r²SCAN puts europium's filled 4f states too high, which often closes a gap, and then makes its magnetic order unreliable. In that functional the crystal's electrons nearly fill whole bands, so the real one may well be a semiconductor.", "r²SCAN+rVV10 can choose the wrong magnetic order in a metal."]}, "run_times": {"this_property": ["Our DFT code, r²SCAN+rVV10 single point with density of states, 2 runs (12 atoms, 192 k-points, 1,350-point k-mesh for the density of states, spin-polarised): 4.4 to 4.5 min each on 16 vCPUs (Intel Xeon).", "Of these, the runs added for the analysis of the shells (methods run: r²SCAN+rVV10) used 70 vCPU-minutes.", "Of these, the runs added for the analysis of the Fermi level (methods run: r²SCAN+rVV10) used 72 vCPU-minutes.", "A calculation may also rest on runs that weren't added for it."]}}